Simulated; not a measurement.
{"formula": "Ag2(NH3)(N5)2", "space_group": "P2_1/c", "property": "Bader charges", "method": {"name": "r²SCAN, with Bader's analysis of the density", "program": "our DFT code", "known_error": "In our tests on over 100 crystals, our DFT code's and VASP's mean charges of an element differed by 0.01 e in the median, and by about 0.3 e at most, in perchlorates, where our DFT code's match a calculation with all the electrons."}, "notes": ["Sites are numbered by element in the order of the structure's list, and are given only where an element's atoms differ by 0.05 e or more.", "A Bader charge is not an oxidation state: in a salt it's usually smaller, and in an alloy it also counts how the atoms share the space.", "Our own script averages the atoms' charges, and gives any maximum of the density on a bond between two like atoms of a non-metal or metalloid to those atoms.", "The remaining notes are on the crystal's structure and ground state.", "The gap in r²SCAN is typically 20 to 30% too narrow, by our tests."], "structure": {"cell": {"a": 9.047, "b": 9.049, "c": 9.928, "beta": 108.55}, "sites": [["Ag", "2a", 0, 0, 0], ["Ag", "2d", 0.5, 0, 0.5], ["Ag", "4e", 0.2405, 0.1752, 0.7447], ["N", "4e", 0.003, 0.6002, 0.1849], ["N", "4e", 0.0128, 0.0408, 0.6546], ["N", "4e", 0.1287, 0.5927, 0.9069], ["N", "4e", 0.1453, 0.1358, 0.3585], ["N", "4e", 0.1881, 0.6382, 0.6078], ["N", "4e", 0.2263, 0.0164, 0.4153], ["N", "4e", 0.3934, 0.6403, 0.4084], ["N", "4e", 0.3996, 0.5378, 0.3162], ["N", "4e", 0.4203, 0.1927, 0.1715], ["N", "4e", 0.4856, 0.0699, 0.2337], ["N", "4e", 0.495, 0.236, 0.0836], ["H", "4e", 0.1512, 0.7257, 0.6533], ["H", "4e", 0.2354, 0.6775, 0.5345], ["H", "4e", 0.2739, 0.5849, 0.6837]], "relaxed_in": "r²SCAN", "starting_structure": "a measured one from the Crystallography Open Database"}, "values": {"mean_charges_e": {"Ag": 0.64, "N": -0.24, "H": 0.45}, "charges_of_unlike_sites_e": {"Ag1": 0.52, "Ag2": 0.71, "Ag3": 0.68, "N1": -0.12, "N2": -0.18, "N3": -0.1, "N4": -0.17, "N5": -1.15, "N6": -0.17, "N7": -0.11, "N8": -0.16, "N9": -0.17, "N10": -0.15, "N11": -0.14}, "mean_basin_volumes_Å3": {"Ag": 23.5, "N": 12.4, "H": 3.2}}, "ground_state": {"method": "r²SCAN", "program": "our DFT code", "energy_above_hull_meV_per_atom": 390, "magnetic_order": "none"}, "run_times": {"this_property": ["Our DFT code, r²SCAN single point with Bader charges (64 atoms, 48 k-points): 29 s on 16 vCPUs (AMD EPYC)."]}}